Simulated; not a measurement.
{"material": "amorphous SiO₂/largely crystalline HfO₂ with an oxide layer of 50% C and 50% Ta", "family": "dipole layers between amorphous silica and largely crystalline hafnia", "design": {"dopant": "Ta", "codopant": "C", "share": 50}, "added_cations_1e14_per_cm2": {"C": 3.63, "Ta": 3.63}, "method": "Learned potentials made this structure. NEP89 quenched the two films, and PET-MAD relaxed them, and then, with every mass set to 25 u, melted the middle of the stack at 5000 K, held it at 3200 K for 4.5 ps, cooled it to 1400 K in 9 ps and then to 100 K, and relaxed it. r²SCAN at 500 eV (PAW, Γ point, dipole correction) then relaxed it for up to 12 steps, towards 0.12 eV/Å. Atoms tagged 0 stayed where the potentials put them, and those tagged 2 moved as one body. The undoped stacks' and crystalline oxides' values were calculated beforehand in the DFT code, with the same PAW files. A threshold shift is the vacuum step of a blank, which is the same stack with a layer of HfO₂, less this stack's. In trials with C alone, no chain of bonds joined the silica to the hafnia in 12 of 16 cells. The shift of such a cell is that of two separate faces with the oxide between them, and not of a bonded gate stack. About half of the carbon was free CO₂.", "check_against_measurements": "This method missed its check: for six elements, differences between mean shifts were 0.32 V off, where 0.25 was allowed and predicting no change gives 0.44. That supports a large change's direction, and not its size. The other quantities are unchecked.", "limits": "There is no silicon channel, gate metal or fixed charge, and the layer was put at the interface by hand. The potentials have no explicit long-range electrostatics. PET-MAD's energies favour large dipoles more than r²SCAN's do, so it probably exaggerates differences between layers. The slab's free faces can set its gap. The melt's height is fixed by an assumed volume for each oxide, which the added thickness mostly repeats.", "note": "This is one small glass. Its step scatters from glass to glass by 0.6 to 1.2 V, depending on the layer, so only the mean of many is a prediction. A state's shares are as the DFT code divides it among the atoms, and another division would give other shares.", "zero_of_the_shifts": "The blank only adds HfO₂ to HfO₂, which should shift nothing, yet its vacuum step lies 0.26 ± 0.05 V from that of the stack with no layer, for an unknown cause. So the zero of these shifts is unsure by about that much, and those from the blank were mostly more negative than the measured ones.", "threshold_shift_of_all_cells_V": {"mean": -0.28, "standard_error": 0.088, "cells": 122, "mean_from_the_stack_with_no_layer": -0.017}, "r2SCAN": {"vacuum_step_hafnia_less_silica_eV": -1.311, "slab_gap_eV": 3.872, "highest_filled_state_shares": {"Si": 0.0, "O": 0.95, "Hf": 0.05, "Ta": 0.0, "C": 0.0}, "lowest_empty_state_shares": {"Si": 0.0, "O": 0.37, "Hf": 0.15, "Ta": 0.48, "C": 0.0}, "threshold_shift_V": -0.522, "largest_force_left_eV_per_angstrom": 0.388, "dopants": {"C": {"effective_coordination_number": 2.22, "oxygen_bond_angstrom": 1.189, "share_of_its_oxygens_on_Si": 0.0, "share_of_its_oxygens_on_Hf": 0.22}, "Ta": {"effective_coordination_number": 4.57, "oxygen_bond_angstrom": 1.902, "share_of_its_oxygens_on_Si": 0.28, "share_of_its_oxygens_on_Hf": 0.67}}, "Si_O_Si_bridges": 43, "oxygens_on_one_Si": 10, "O_O_bonds": 0}, "structure_from_the_learned_potentials": {"cell_angstrom": [10.5, 10.5, 30.0], "elements": "Si O O O O Si O Si O O O O O O O O Si O O O O Si Si O Si Si Si Si O O O O O O O O O Si O O O Si Si O O O Si O Si Si Si Si O O Si O O O O O O O Si Si O O Si Si O Si O O Hf O O O Hf O O Hf O Hf Hf Hf O O O Hf Hf Hf O O O O O O O O O O O Hf O Hf Hf O O O Hf Hf O Hf O Hf O O O O O Hf Hf O O O O O Hf O O O O Hf Hf O Hf O O O O O O O Hf Hf O O O O O O O O O O O Ta O Ta O C O C Ta O O Ta C O C O", "tags": "11111001100110100000000001110111011111111100100110011011011010110000000121211111112121121212121212212222112111111121222221222111221221112222122211111111111111111111111111", "positions_angstrom": [[2.579, 9.87, 10.849], [4.029, 4.436, 13.643], [9.164, 9.778, 12.67], [2.616, 8.243, 10.87], [3.935, 10.474, 10.215], [8.188, 0.898, 6.718], [1.486, 5.811, 5.07], [1.785, 4.398, 18.323], [0.187, 7.756, 11.417], [5.612, 6.841, 7.066], [10.018, 4.666, 8.329], [8.241, 3.332, 9.653], [0.698, 3.485, 13.938], [2.063, 1.444, 7.69], [8.715, 8.932, 10.276], [3.98, 1.221, 5.741], [5.26, 0.381, 6.312], [0.76, 6.857, 7.385], [5.217, 0.581, 7.912], [10.128, 4.132, 5.822], [8.543, 2.496, 7.045], [6.962, 6.324, 7.865], [1.515, 7.2, 5.979], [6.756, 0.891, 5.906], [4.861, 9.972, 9.02], [1.539, 7.024, 10.928], [9.547, 2.504, 10.184], [8.586, 0.768, 12.328], [9.312, 0.175, 5.744], [2.145, 3.778, 16.85], [7.424, 5.202, 11.396], [2.427, 2.886, 12.058], [3.102, 7.544, 6.192], [2.388, 0.124, 12.258], [9.045, 4.756, 13.357], [1.783, 6.016, 17.917], [6.255, 9.443, 9.65], [9.842, 3.384, 13.023], [1.356, 10.347, 9.924], [0.024, 1.936, 9.021], [6.466, 5.303, 9.08], [5.973, 2.201, 12.195], [1.259, 4.335, 5.783], [4.125, 8.691, 8.327], [1.433, 6.03, 9.644], [7.865, 5.227, 6.999], [2.407, 1.551, 6.059], [8.442, 7.296, 12.505], [7.911, 5.799, 12.799], [0.943, 5.465, 8.206], [9.067, 4.085, 7.078], [7.721, 9.16, 9.039], [2.525, 1.652, 14.369], [0.387, 9.993, 7.609], [9.244, 8.44, 11.71], [6.982, 0.911, 12.201], [1.448, 0.438, 5.363], [9.107, 1.111, 10.851], [5.949, 3.096, 10.802], [7.754, 7.709, 8.297], [10.19, 3.401, 11.408], [8.077, 10.421, 8.064], [6.985, 4.229, 10.203], [2.966, 1.535, 12.82], [0.643, 8.482, 5.426], [5.111, 9.277, 5.987], [0.287, 9.986, 5.985], [4.492, 8.036, 6.87], [2.027, 2.975, 5.326], [0.948, 0.635, 8.61], [1.867, 4.512, 7.286], [9.166, 1.928, 13.343], [8.502, 9.69, 23.392], [8.323, 9.15, 18.246], [4.621, 9.683, 24.878], [0.446, 3.804, 18.916], [0.174, 0.352, 20.95], [5.77, 3.298, 20.556], [5.705, 5.8, 20.417], [1.261, 2.108, 15.85], [7.66, 1.422, 17.534], [4.804, 7.818, 20.789], [0.668, 0.928, 24.489], [3.39, 9.115, 17.678], [7.387, 0.941, 23.109], [0.906, 5.803, 20.722], [8.862, 9.72, 21.242], [5.919, 0.936, 24.502], [8.447, 8.063, 20.24], [3.259, 6.174, 23.398], [1.238, 9.206, 20.858], [1.812, 9.676, 24.916], [3.535, 7.866, 19.212], [4.622, 6.177, 24.88], [3.462, 6.222, 21.327], [1.814, 6.173, 24.917], [3.19, 0.32, 19.181], [7.067, 6.189, 24.93], [1.817, 2.674, 24.916], [0.292, 0.439, 16.204], [4.672, 4.433, 22.915], [0.67, 7.926, 24.493], [4.668, 0.931, 22.917], [0.669, 4.426, 24.492], [10.219, 9.734, 17.671], [4.012, 9.66, 21.304], [4.625, 2.685, 24.872], [5.057, 2.252, 15.642], [5.805, 4.443, 14.731], [1.39, 7.489, 19.818], [8.106, 4.296, 18.679], [0.119, 3.949, 20.917], [1.922, 5.668, 14.723], [7.381, 4.497, 20.48], [9.914, 0.94, 22.905], [3.473, 2.74, 21.344], [9.919, 7.935, 22.91], [4.672, 7.926, 22.92], [9.872, 9.69, 24.863], [5.918, 4.436, 24.504], [8.505, 6.189, 23.398], [10.491, 8.167, 15.572], [7.39, 7.938, 23.112], [7.068, 2.687, 24.924], [7.064, 9.687, 24.922], [9.987, 3.025, 16.365], [4.52, 1.05, 20.748], [8.342, 6.203, 21.168], [2.141, 0.926, 23.101], [9.873, 6.184, 24.871], [8.71, 3.141, 21.189], [8.503, 2.69, 23.394], [3.258, 9.677, 23.399], [1.441, 8.863, 18.007], [6.787, 10.359, 18.476], [6.998, 6.74, 16.877], [9.916, 4.438, 22.909], [2.145, 7.924, 23.108], [7.389, 4.443, 23.114], [2.141, 4.425, 23.103], [10.226, 0.562, 19.063], [9.875, 2.686, 24.865], [5.92, 7.933, 24.507], [3.257, 2.678, 23.394], [6.075, 0.301, 14.928], [0.922, 2.216, 21.122], [4.558, 1.537, 12.578], [3.119, 4.375, 19.282], [6.475, 8.446, 19.913], [7.664, 8.434, 15.445], [7.263, 3.861, 15.996], [2.036, 5.933, 12.028], [6.293, 0.685, 20.146], [4.538, 5.209, 16.189], [1.567, 8.642, 13.945], [4.253, 4.474, 20.776], [5.228, 9.826, 17.467], [8.367, 3.12, 17.22], [2.819, 1.013, 17.128], [3.419, 1.244, 18.249], [4.248, 2.11, 18.547], [0.78, 8.416, 14.748], [2.295, 4.476, 13.138], [6.454, 3.155, 13.383], [3.296, 7.765, 16.206], [2.876, 5.952, 16.257], [7.329, 7.583, 16.153], [10.04, 7.697, 19.158], [5.567, 1.27, 15.274], [6.743, 5.934, 13.898]]}, "structure_after_r2SCAN": {"cell_angstrom": [10.5, 10.5, 30.0], "elements": "Si O O O O Si O Si O O O O O O O O Si O O O O Si Si O Si Si Si Si O O O O O O O O O Si O O O Si Si O O O Si O Si Si Si Si O O Si O O O O O O O Si Si O O Si Si O Si O O Hf O O O Hf O O Hf O Hf Hf Hf O O O Hf Hf Hf O O O O O O O O O O O Hf O Hf Hf O O O Hf Hf O Hf O Hf O O O O O Hf Hf O O O O O Hf O O O O Hf Hf O Hf O O O O O O O Hf Hf O O O O O O O O O O O Ta O Ta O C O C Ta O O Ta C O C O", "tags": "11111001100110100000000001110111011111111100100110011011011010110000000121211111112121121212121212212222112111111121222221222111221221112222122211111111111111111111111111", "positions_angstrom": [[2.589, 9.897, 10.883], [4.151, 4.409, 13.796], [9.249, 9.784, 12.653], [2.612, 8.268, 10.9], [3.942, 10.483, 10.22], [8.188, 0.898, 6.718], [1.486, 5.811, 5.07], [2.167, 4.36, 18.577], [0.191, 7.703, 11.397], [5.612, 6.841, 7.066], [10.018, 4.666, 8.329], [8.257, 3.368, 9.678], [0.771, 3.634, 13.89], [2.063, 1.444, 7.69], [8.72, 8.93, 10.284], [3.98, 1.221, 5.741], [5.26, 0.381, 6.312], [0.76, 6.857, 7.385], [5.217, 0.581, 7.912], [10.128, 4.132, 5.822], [8.543, 2.496, 7.045], [6.962, 6.324, 7.865], [1.515, 7.2, 5.979], [6.756, 0.891, 5.906], [4.861, 9.972, 9.02], [1.574, 7.006, 10.949], [9.555, 2.509, 10.173], [8.66, 0.777, 12.348], [9.312, 0.175, 5.744], [2.459, 3.712, 17.097], [7.366, 5.24, 11.427], [2.541, 2.912, 12.178], [3.102, 7.544, 6.192], [2.422, 0.148, 12.306], [9.091, 4.757, 13.288], [2.145, 5.971, 18.159], [6.256, 9.442, 9.646], [9.947, 3.414, 12.978], [1.373, 10.385, 9.945], [0.002, 1.924, 8.992], [6.476, 5.295, 9.087], [6.033, 2.175, 12.272], [1.259, 4.335, 5.783], [4.125, 8.691, 8.327], [1.458, 6.019, 9.651], [7.865, 5.227, 6.999], [2.407, 1.551, 6.059], [8.455, 7.312, 12.523], [7.94, 5.805, 12.812], [0.943, 5.465, 8.206], [9.067, 4.085, 7.078], [7.728, 9.16, 9.045], [2.597, 1.631, 14.488], [0.387, 9.993, 7.609], [9.277, 8.434, 11.711], [7.048, 0.888, 12.306], [1.448, 0.438, 5.363], [9.088, 1.128, 10.842], [6.002, 3.065, 10.871], [7.754, 7.709, 8.297], [10.265, 3.39, 11.359], [8.077, 10.421, 8.064], [6.986, 4.234, 10.238], [3.027, 1.539, 12.914], [0.643, 8.482, 5.426], [5.111, 9.277, 5.987], [0.287, 9.986, 5.985], [4.492, 8.036, 6.87], [2.027, 2.975, 5.326], [0.948, 0.635, 8.61], [1.867, 4.512, 7.286], [9.291, 1.947, 13.323], [8.929, 9.651, 23.666], [8.678, 9.058, 18.498], [5.049, 9.644, 25.152], [0.831, 3.773, 19.19], [0.569, 0.323, 21.224], [6.183, 3.254, 20.84], [6.106, 5.757, 20.652], [1.594, 1.952, 16.177], [7.968, 1.353, 17.696], [5.214, 7.779, 21.056], [1.095, 0.889, 24.763], [3.783, 9.027, 17.904], [7.814, 0.902, 23.383], [1.3, 5.798, 20.98], [9.268, 9.674, 21.515], [6.346, 0.897, 24.776], [8.839, 8.02, 20.522], [3.686, 6.135, 23.672], [1.671, 9.207, 21.162], [2.24, 9.637, 25.19], [3.963, 7.82, 19.469], [5.049, 6.138, 25.154], [3.872, 6.187, 21.594], [2.241, 6.134, 25.191], [3.619, 0.262, 19.424], [7.494, 6.15, 25.204], [2.244, 2.636, 25.19], [0.674, 0.272, 16.51], [5.099, 4.394, 23.189], [1.097, 7.887, 24.767], [5.095, 0.892, 23.191], [1.096, 4.387, 24.766], [10.592, 9.591, 18.009], [4.445, 9.62, 21.565], [5.052, 2.646, 25.146], [5.19, 2.225, 15.773], [5.984, 4.389, 14.847], [1.828, 7.491, 20.118], [8.403, 4.18, 18.817], [0.535, 3.928, 21.19], [2.106, 5.651, 14.908], [7.783, 4.444, 20.662], [10.342, 0.901, 23.179], [3.885, 2.704, 21.609], [10.346, 7.896, 23.184], [5.099, 7.886, 23.194], [10.299, 9.65, 25.137], [6.346, 4.397, 24.778], [8.932, 6.15, 23.672], [10.614, 7.956, 16.129], [7.817, 7.898, 23.386], [7.495, 2.648, 25.198], [7.492, 9.648, 25.196], [10.301, 2.88, 16.556], [4.935, 1.011, 21.016], [8.743, 6.147, 21.402], [2.568, 0.887, 23.375], [10.3, 6.145, 25.145], [9.119, 3.142, 21.426], [8.93, 2.651, 23.668], [3.685, 9.638, 23.673], [1.869, 8.828, 18.336], [7.153, 10.283, 18.698], [7.158, 6.85, 16.878], [10.344, 4.399, 23.183], [2.572, 7.886, 23.382], [7.816, 4.404, 23.388], [2.568, 4.386, 23.377], [10.609, 0.486, 19.334], [10.302, 2.647, 25.139], [6.348, 7.894, 24.781], [3.684, 2.638, 23.668], [5.68, 0.099, 14.995], [1.318, 2.186, 21.394], [4.622, 1.505, 12.674], [3.502, 4.342, 19.544], [6.876, 8.42, 20.188], [7.818, 8.594, 15.49], [7.515, 3.778, 16.074], [2.121, 5.96, 12.079], [6.676, 0.651, 20.352], [4.778, 5.158, 16.333], [1.115, 8.472, 14.104], [4.656, 4.437, 21.034], [5.611, 9.757, 17.679], [8.625, 3.048, 17.318], [3.194, 0.933, 17.37], [3.813, 1.184, 18.495], [4.606, 2.088, 18.76], [0.619, 8.225, 15.109], [2.414, 4.53, 13.241], [6.541, 3.132, 13.447], [3.554, 7.704, 16.42], [3.116, 5.891, 16.427], [7.482, 7.718, 16.176], [10.464, 7.726, 19.449], [5.438, 1.156, 15.373], [6.844, 5.912, 13.991]]}, "run_times": ["melt and quench of 2 cells with the learned potential PET-MAD, 64 runs (170 atoms): 2,721 to 7,234 s each on 4 vCPUs (AMD EPYC, Intel Xeon).", "r²SCAN relaxation, 125 runs (170 atoms): 143 to 1,451 s each on 16 vCPUs (AMD EPYC, Intel Xeon).", "HSE06 single point, 4 runs (170 atoms): 526 to 774 s each on 16 vCPUs (AMD EPYC, Intel Xeon)."]}